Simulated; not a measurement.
{"formula": "CoFeAlO4", "space_group": "P4_1", "property": "electric field gradients and quadrupole couplings", "method": {"name": "r²SCAN+U (U = 2.3 eV on Co and 2.5 eV on Fe)", "program": "dft", "known_error": "In our tests on 74 crystals, none a known magnet or with a U, 83 quadrupole couplings lay typically 10% from the measured ones, but small ones can be far off, and in four salts with nearly degenerate d orbitals Fe's Mössbauer splittings were mostly 1.6 to 3 times too large."}, "notes": ["The gradients are for atoms at rest. Vzz is the tensor's principal value of largest size. A coupling is the size of eQVzz/h, for the isotope's tabulated quadrupole moment Q (Stone, IAEA, INDC(NDS)-0833, 2021). A site's number counts its element's sites in the structure's order.", "The gradients are those of the magnetic state, whose order, uneven filling of the orbitals or slight distortion can give a site a gradient or an asymmetry that the structure's symmetry forbids. Where it makes a site's atoms differ, the largest is given. An NQR line leaves out the hyperfine field of that order, which would split it.", "The remaining notes are on the crystal's structure and ground state.", "In our tests on oxides, the gap in r²SCAN with a U missed measured ones by 0.5 eV on average, and was about as often too wide as too narrow.", "r²SCAN+U can choose the wrong magnetic order, or give one to a crystal that really has none.", "With a U, an order of the d orbitals can distort a crystal far more than it really does."], "caution": "Some of these results are doubtful; see the notes after them.", "values": {"sites": {"Co": {"Vzz_1e21_V_per_m2": 10.2, "asymmetry": 0.76, "isotope": "59Co", "quadrupole_coupling_size_MHz": 104, "highest_NQR_line_MHz": 20.9}, "Fe": {"Vzz_1e21_V_per_m2": -2.49, "asymmetry": 0.98}, "Al": {"Vzz_1e21_V_per_m2": 0.31, "asymmetry": 0.18, "Vzz_axis": "at 36° to its shortest bond (to O)", "isotope": "27Al", "quadrupole_coupling_size_MHz": 1.1, "highest_NQR_line_MHz": 0.329}, "O1": {"Vzz_1e21_V_per_m2": 3.09, "asymmetry": 0.05, "isotope": "17O", "quadrupole_coupling_size_MHz": 1.91, "highest_NQR_line_MHz": 0.573}, "O2": {"Vzz_1e21_V_per_m2": 2.82, "asymmetry": 0.15, "isotope": "17O", "quadrupole_coupling_size_MHz": 1.75, "highest_NQR_line_MHz": 0.522}, "O3": {"Vzz_1e21_V_per_m2": 2.78, "asymmetry": 0.31, "isotope": "17O", "quadrupole_coupling_size_MHz": 1.72, "highest_NQR_line_MHz": 0.506}, "O4": {"Vzz_1e21_V_per_m2": 3.07, "asymmetry": 0.17, "isotope": "17O", "quadrupole_coupling_size_MHz": 1.9, "highest_NQR_line_MHz": 0.566}}}, "structure": {"cell": {"a": 5.852, "c": 8.157}, "sites": [["Co", "4a", 0.0004, 0.2484, 0], ["Fe", "4a", 0.2538, 0.7455, 0.1243], ["Al", "4a", 0.2511, 0.4992, 0.7488], ["O", "4a", 0.0205, 0.7283, 0.7528], ["O", "4a", 0.0233, 0.2667, 0.7444], ["O", "4a", 0.2668, 0.4833, 0.9828], ["O", "4a", 0.2685, 0.5152, 0.5161]], "relaxed_in": "r²SCAN+U (U = 2.3 eV on Co and 2.5 eV on Fe)", "starting_structure": "a calculated one from the Open Quantum Materials Database"}, "ground_state": {"method": "r²SCAN+U", "program": "dft", "energy_above_hull_meV_per_atom": 20, "magnetic_order": "ferrimagnetic"}, "notes_on_the_results": {"notes": ["By Löwdin's projections, Al's p orbital along the axis of Vzz holds 0.46 electrons, and the two across it 0.45 each on average. These counts move charge from anions to cations, so they compare only between sites with like neighbours, and to about 0.03 electron. In our tests an imbalance of under 0.2 electron followed the gradient poorly.", "Where the asymmetry is near 1, Vzz's sign and axis say little.", "The remaining notes are on the crystal's structure and ground state.", "The crystal's structure is within 0.1 Å of space group P4_122.", "The crystal's relaxation began in space group P4_122 with 28 atoms in the primitive cell, and didn't keep that symmetry.", "The electrons with a U may settle in several states, and this is the lowest that a search found in this cell."]}, "run_times": {"this_property": ["r²SCAN+U single point with electric field gradients (28 atoms, 150 k-points, spin-polarised): 82 s on 16 vCPUs (AMD EPYC).", "r²SCAN+U single point (28 atoms, 150 k-points, spin-polarised): 92 s on 16 vCPUs (AMD EPYC).", "Together these used 46 vCPU-minutes."]}}